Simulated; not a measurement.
{"formula": "Li2SiO3", "space_group": "Cmc2_1", "property": "an insulator's gap by self-consistent GW, with excitons in the screening", "method": {"name": "QSGW with the vertex, starting from the crystal as relaxed in r²SCAN", "program": "VASP 6.6.1; our DFT code", "as_run": ["QSGW with the vertex, by VASP on top of our DFT code's G₀W₀, on the structure that r²SCAN relaxed in our DFT code, without spin–orbit coupling or phonons. Starting from HSE06, the levels and orbitals are iterated in both G and the screening, first plainly and then with the attraction between electrons and holes in the screening."], "by_quantity": ["band gap, least direct gap: QSGW with the vertex"], "in_general": "Quasiparticle self-consistent GW, with a vertex that adds the attraction between electrons and holes to its screening, and so removes most of plain QSGW's excess. A like method missed measured gaps by 0.3 eV on average over 101 crystals (Großmann and colleagues, 2025). Spin–orbit coupling and phonons, which both narrow gaps, are left out. Our DFT code calculates the first step and VASP the further cycles. Our own scripts extrapolate the first step in plane waves and k-points, add the cycles' change, corrected for their coarse mesh, and interpolate onto denser bands.", "caveats": ["The vertex's step is from 8 k-points, with 24 filled bands and 52 empty ones. The numerical error is about ±0.32 eV, its largest part from the vertex's bands and cycles."]}, "notes": ["QSGW with the vertex, by VASP on top of our DFT code's G₀W₀, on the structure that r²SCAN relaxed in our DFT code, without spin–orbit coupling or phonons. Starting from HSE06, the levels and orbitals are iterated in both G and the screening, first plainly and then with the attraction between electrons and holes in the screening.", "The attraction between electrons and holes makes the electrons screen more strongly, and that is what narrows the gap."], "values": {"band_gap_by_QSGW_with_the_vertex_in_eV": 9.72, "least_direct_gap_by_QSGW_with_the_vertex_in_eV": 10.08}, "structure": {"cell": {"a": 9.354, "b": 5.364, "c": 4.665}, "sites": [["Li", "8b", 0.1741, 0.1562, 0], ["Si", "4a", 0, 0.3282, 0.4959], ["O", "4a", 0, 0.3844, 0.8503], ["O", "8b", 0.1452, 0.1902, 0.4127]], "relaxed_in": "r²SCAN", "starting_structure": "a measured one from the Crystallography Open Database"}, "notes_on_the_results": {"notes": ["Band gap by QSGW with the vertex: 9.72 eV, indirect, from the zone-boundary point k = (0, 0, 0.5) to Γ. The least direct gap is 10.08 eV, at Γ. Here k is in the reciprocal axes of the conventional cell.", "Between the two edge states HSE06 gives a gap of 7.17 eV, one step of GW from it gives 9.44, QSGW gives 10.65 and QSGW with the vertex gives 9.72."], "on_the_method": {"uncertainty_of_the_calculation": {"band gap": "0.32 eV"}}}, "run_times": {"this_calculation": ["Our DFT code, G₀W₀@HSE06 quasiparticle energies with their ground state, 2 runs (12 atoms, 294 bands, 100 eV screening cutoff): 3.0 min (32 k-points) and 7.3 min (64 k-points) on 4 vCPUs (AMD EPYC).", "Our DFT code, G₀W₀@r²SCAN quasiparticle energies with their ground state, 4 runs (12 atoms, 2×2×2 k-mesh): from 22 s (294 bands, 100 eV screening cutoff) to 4.9 min (1,142 bands, 260 eV screening cutoff) on 4 vCPUs (AMD EPYC), summing to 7.7 min.", "Our DFT code, r²SCAN single point with band energies (12 atoms, 96 k-points, bands at 14 k-points): 7 s on 4 vCPUs (AMD EPYC)."]}}